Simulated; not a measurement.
{"formula": "MgZrTi2", "space_group": "P4mm", "property": "orbital make-up of the electronic states", "method": {"name": "r²SCAN, with Löwdin's projections of the states", "program": "our DFT code", "known_error": "In our tests on 61 crystals, our DFT code and VASP agreed within 0.05 eV on a centre and 1 point on a share nine times in ten, but another choice of orbitals often changes a share by 10 to 60% of itself, and typically moves a centre by 0.1 eV, or by 0.3 for an early metal's d and 0.7 for a metal's p."}, "notes": ["Our DFT code projects the states on free atoms' orbitals, made orthogonal by Löwdin's method, and our own script averages over energy, so counts and shares are approximate.", "A shell's centre is the mean energy of the middle 80% of its filled states, over all its element's atoms, and its marks are the means around their 10% and 90% points. Its count includes its share of the bonds, so a formally empty shell has one too.", "Energies are from the Fermi level, and states are counted down to −17 eV. A shell may have gaps between its marks, so its centre is a mean and needn't be a level. Weight in a distant band can pull a mark far out, and the centre too.", "Densities of states are of both spins, and are converged to about 5%, except beside narrow peaks and in dips. Those at the Fermi level are averaged over about 0.1 eV, so beside a steep edge they take in its tail.", "The rest of the states lies in shells that aren't named, such as most elements' outer s, or in no orbital, as between the atoms. Most metals' empty p shells aren't projected on, so their neighbours' counts and shares take in part of that weight."], "values": {"filled_shells": {"Zr 4d": {"electrons_per_atom": 3.4, "centre_eV": -1.3, "lower_mark_eV": -2.7, "upper_mark_eV": -0.3}, "Ti 3d": {"electrons_per_atom": 2.9, "centre_eV": -1.15, "lower_mark_eV": -2.3, "upper_mark_eV": -0.3}}, "states_at_the_fermi_level_per_eV_per_atom": 0.74, "mean_states_per_eV_per_atom_in_ranges_from_the_fermi_level": {"−1.5 to 0 eV": 1.22, "−0.3 to 0 eV": 0.98, "0 to 0.3 eV": 0.64, "0 to 1.5 eV": 1.28}, "shares_at_the_fermi_level_percent": {"Ti 3d": 45, "Zr 4d": 33, "the rest": 22}, "states_at_the_fermi_level_per_eV_per_atom_of_its_element": {"Zr 4d": 0.98, "Ti 3d": 0.67}}, "structure": {"cell": {"a": 2.953, "c": 9.172}, "sites": [["Mg", "1a", 0, 0, 0], ["Zr", "1b", 0.5, 0.5, 0.2861], ["Ti", "1a", 0, 0, 0.5246], ["Ti", "1b", 0.5, 0.5, 0.734]], "relaxed_in": "r²SCAN", "starting_structure": "a calculated one from the Alexandria database"}, "ground_state": {"method": "r²SCAN", "program": "our DFT code", "energy_above_hull_meV_per_atom": 57, "magnetic_order": "none"}, "notes_on_the_results": {"notes": ["Within 1.5 eV of the Fermi level the density of states, per eV and atom and averaged over about 0.1 eV, is highest (2.16) at +1.20 eV. Within 1.5 eV of the Fermi level it is lowest (0.56) at +0.50 eV."]}, "run_times": {"this_property": ["Our DFT code, r²SCAN single point with density of states (4 atoms, 576 k-points, 3,388-point k-mesh for the density of states): 33 s on 4 vCPUs (AMD EPYC)."]}}